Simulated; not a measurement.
{"formula": "Te2Se", "space_group": "P6_3mc", "property": "Seebeck coefficient against doping and temperature", "of": {"carriers": "electrons"}, "method": {"name": "Boltzmann equation at a constant relaxation time, on HSE06's bands with spin–orbit coupling, as our own script fitted them to its levels and r²SCAN's", "program": "The DFT code and BoltzTraP2 26.3.1", "known_error": "In our tests on 16 doped crystals with gaps under 1 eV in r²SCAN, it missed 66 measured coefficients by 20 μV/K in the median, and nine in ten by under 70. Our checks add no k-points between the lines that a note describes, so a value can occasionally be off by several times what they show, above all where many bands cross near an edge, as in a supercell."}, "notes": ["The undoped values hang on the gap, and the coefficient above all on the assumption that electrons and holes have the same relaxation time. At 300 K they hold only for a perfect crystal, since a real one's defects can outnumber so few carriers.", "Each mass is that of one parabolic band with as many electrons and the same conductivity or Seebeck coefficient. Those are of the electrons alone, and count the undoped crystal's own among them.", "The values without an axis are for grains of all orientations side by side.", "While one sign of carrier conducts, the coefficient depends on how the relaxation time changes with energy, and not on its length. The second set of values has scattering in proportion to the density of states, which in doped crystals missed measurements by more, nearly always falling short, and sometimes had the wrong sign.", "The highest power factor is sought among the dopings of 10¹⁷ to 10²¹ per cm³ that give the coefficient the carriers' own sign, and leave the Fermi level within 0.5 eV of the gap.", "Doping only moves the Fermi level in the static crystal's bands, which is crude at 10²¹ per cm³. Phonon drag and polarons are left out, and whether the crystal can be so doped or so heated isn't calculated.", "The remaining notes are on the crystal's structure and ground state.", "Without spin–orbit coupling, a narrow gap in r²SCAN+rVV10 of a compound of Sb, Te, Hg or Tl can be too wide as well as too narrow.", "With spin–orbit coupling a gap in r²SCAN+rVV10 is usually too narrow, so it needn't be nearer the real one than the gap without."], "values": {"net_doping_per_cm3": [1e+18, 1e+19, 1e+20, 1e+21], "seebeck_coefficient_microvolt_per_K": {"300 K": [-285, -117, -76, null], "600 K": [-232, -219, -132, -49], "900 K": [-75, -197, -181, -71]}, "seebeck_coefficient_with_scattering_by_density_of_states_microvolt_per_K": {"300 K": [-250, -75, 15, null], "600 K": [-288, -135, 0, -27], "900 K": [-206, -167, -37, -26]}, "seebeck_coefficient_by_axis_microvolt_per_K": {"a": {"300 K": [-287, -120, -72, null], "600 K": [-262, -221, -128, -49], "900 K": [-120, -216, -177, -71]}, "c": {"300 K": [-274, -98, -97, null], "600 K": [-85, -209, -158, -46], "900 K": [105, -99, -202, -70]}}, "conductivity_over_relaxation_time_1e18_per_ohm_m_s": {"300 K": [0.13, 1.2, 9.4, null], "600 K": [0.19, 1.1, 8.5, 45], "900 K": [0.96, 1.3, 7.4, 43]}, "conductivity_over_relaxation_time_by_axis_1e18_per_ohm_m_s": {"a": {"300 K": [0.16, 1.5, 12, null], "600 K": [0.23, 1.4, 11, 55], "900 K": [1.1, 1.7, 9.5, 53]}, "c": {"300 K": [0.065, 0.54, 3.7, null], "600 K": [0.096, 0.46, 3.6, 25], "900 K": [0.58, 0.67, 3.4, 24]}}, "undoped_seebeck_coefficient_microvolt_per_K": {"300 K": -122, "600 K": -71, "900 K": -53}, "undoped_seebeck_coefficient_with_scattering_by_density_of_states_microvolt_per_K": {"300 K": -673, "600 K": -327, "900 K": -210}, "undoped_seebeck_coefficient_by_axis_microvolt_per_K": {"a": {"300 K": -222, "600 K": -131, "900 K": -101}, "c": {"300 K": 211, "600 K": 160, "900 K": 132}}, "undoped_conductivity_over_relaxation_time_1e18_per_ohm_m_s": {"300 K": 0.00084, "600 K": 0.14, "900 K": 0.93}, "undoped_conductivity_over_relaxation_time_by_axis_1e18_per_ohm_m_s": {"a": {"300 K": 0.00097, "600 K": 0.16, "900 K": 1.1}, "c": {"300 K": 0.00058, "600 K": 0.084, "900 K": 0.58}}, "undoped_carriers_of_each_sign_per_cm3": {"300 K": 4100000000000000.0, "600 K": 8.3e+17, "900 K": 7e+18}, "fermi_level_above_the_conduction_band_bottom_eV": {"300 K": [-0.03, 0.07, 0.26, 0.5], "600 K": [-0.09, 0.03, 0.23, 0.49], "900 K": [-0.07, -0.02, 0.17, 0.48]}, "conductivity_mass_in_electron_masses": {"300 K": [0.22, 0.23, 0.3, null], "600 K": [0.25, 0.26, 0.33, 0.63], "900 K": [0.31, 0.32, 0.38, 0.65]}, "seebeck_mass_in_electron_masses": {"300 K": [0.19, 0.2, 0.56, null], "600 K": [0.25, 0.27, 0.55, 0.82], "900 K": [0.39, 0.41, 0.59, 0.81]}, "highest_power_factor_over_relaxation_time_1e10_W_per_m_K2_s": {"300 K": null, "600 K": 19, "900 K": 31}, "doping_at_that_power_factor_per_cm3": {"300 K": null, "600 K": 3e+20, "900 K": 3e+20}, "seebeck_coefficient_at_that_power_factor_microvolt_per_K": {"300 K": null, "600 K": -103, "900 K": -128}, "with_a_coefficient_of_at_least_100_microvolt_per_K": {"highest_power_factor_over_relaxation_time_1e10_W_per_m_K2_s": {"300 K": null}, "doping_at_that_power_factor_per_cm3": {"300 K": null}, "seebeck_coefficient_at_that_power_factor_microvolt_per_K": {"300 K": null}}, "gap_of_these_bands_eV": 0.41}, "structure": {"cell": {"a": 4.07, "c": 12.738}, "sites": [["Te", "2a", 0, 0, 0], ["Te", "2b", "1/3", "2/3", 0.1472], ["Se", "2b", "1/3", "2/3", 0.7738]], "relaxed_in": "r²SCAN+rVV10", "starting_structure": "a calculated one from the Open Quantum Materials Database"}, "ground_state": {"method": "r²SCAN+rVV10", "program": "dft", "energy_above_hull_meV_per_atom": 56, "magnetic_order": "none"}, "notes_on_the_results": {"notes": ["The bands are r²SCAN's, corrected by a fit to HSE06's own levels at 42 k-points. Near the edges the fit misses a point that is left out of it by about 4 meV, on average.", "The bands have a gap of 0.41 eV, against a gap of 0.32 eV in r²SCAN with spin–orbit coupling. HSE06 was made self-consistent on a thin k-mesh, which can widen a narrow gap by about 0.05 eV.", "The sums count the calculated bands' states within 1.2 eV of the band edges, with BoltzTraP2's limit on the Fermi function's argument (fd._FD_XMAX) set to 60. For the second set, our script finds the mean squared velocity at each energy in bins of 0.005 meV, on up to eight randomly shifted k-meshes.", "BoltzTraP2 interpolated the bands from 1,297 k-points that symmetry leaves distinct, and misses further points near the edges by about 3 meV. The crystal's lattice planes lie up to 12.7 Å apart, so each k-point near a band edge was put on a line of 12 across the zone, at right angles to those planes. As a check, the sums were repeated with lines of half as many, and with a Fourier series that is smoother from one line to the next, each time with other random shifts. That changes the given tables of Seebeck coefficients and conductivities by 3% or less, with a coefficient's size taken as at least 86 μV/K and at most 500. Any that it changes by over 5%, or doesn't give, is null, as is an axis's coefficient wherever its conductivity is. So is any mass or power factor that rests on one, or itself changes by over 10%, or whose best doping isn't settled.", "The undoped crystal's own electrons and holes change the coefficient by 10 μV/K or more up to 10¹⁸ per cm³ at 600 K and up to 10¹⁹ at 900 K, and the second set's often at heavier doping and lower temperature too. Those values hang on the gap, and on giving electrons and holes the same relaxation time.", "The remaining notes are on the crystal's structure and ground state.", "The crystal's relaxation began in space group Cmc2_1 with 6 atoms in the primitive cell, and ended within 0.03 Å of the higher symmetry of space group P6_3mc.", "The crystal lies 56 meV per atom above another structure of this formula, one from our own calculations in space group C2, whose strongest bonds, judged by their lengths, form chains."]}, "run_times": {"this_property": ["r²SCAN single point, 2 runs (6 atoms): 11 s (48 k-points) and 18 s (243 k-points) on 4 vCPUs (AMD EPYC).", "r²SCAN single point with band energies, 4 runs (6 atoms, 128 k-points): from 14 s (bands at 10 k-points) to 35 s (bands at 147 k-points) on 4 vCPUs (AMD EPYC), summing to 93 s.", "r²SCAN+SOC single point with band energies, 12 runs (6 atoms, 96 k-points): from 24 s (bands at 47 k-points) to 77 s (bands at 133 k-points) on 16 vCPUs, summing to 11 min.", "r²SCAN+SOC single point with band energies, 3 runs (6 atoms, 96 k-points): from 39 s (bands at 6 k-points) to 45 s (bands at 7 k-points) on 4 vCPUs (AMD EPYC), summing to 2.1 min.", "Gaussian-process model of a hybrid's correction to the bands, 3 runs: 3 to 4 s each on 4 vCPUs (AMD EPYC), summing to 11 s.", "HSE06+SOC single point with band energies, 2 runs (6 atoms, 32 k-points, light settings): 2.1 min (bands at 12 k-points) and 4.2 min (bands at 18 k-points) on 16 vCPUs (AMD EPYC).", "BoltzTraP2, band interpolation and Boltzmann transport, 3 runs (6 atoms, 18 bands): from 60 s (1,297 irreducible k-points) to 94 s (1,141 irreducible k-points) on 4 vCPUs (AMD EPYC), summing to 3.9 min.", "Together these used 5.1 vCPU-hours."]}}